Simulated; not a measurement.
{"molecule": "GeHF", "what": "The cross section and rate for the ionisation of fluorogermylene by electrons, with its polarisability, in the gas", "formula": "HFGe", "about": "Each species is calculated as one molecule in vacuum, in its lowest form found. Molecules are chosen to fill series, and some have never been made.", "series": ["The ions of MHF, in the gas", "The ions of GeFX, in the gas", "The ions of GeHX, in the gas", "The ions of GeHₙF, in the gas", "The ions of GeH₂₋ₙFₙ, in the gas", "The ions of GeHFₙ, in the gas", "The ions of GeHFClₙ, in the gas"], "method": {"structure": "The lowest form found of the neutral, a singlet, from starts that the learned potential OrbMol-v2 proposed. It was relaxed in ωB97X-D3(BJ), in PySCF.", "cross_section": "The binary-encounter-Bethe (BEB) model of Kim and Rudd (Phys. Rev. A 50, 3954), a formula with no fitted constant, on the binding and kinetic energies of Hartree–Fock orbitals from PySCF 2.15.1. Those are in def2-TZVP. The level with the largest share (96%) of the orbital that ωB97X-D3(BJ)'s ion lacks is moved to ωB97M-V's vertical ionisation energy, as is any that lies above that, and the others keep Hartree–Fock's energies, which are often too deep. The rates depend strongly on those levels, so they're rougher than the peak. It's the total over all the ions that a collision gives, but leaves out excitation followed by autoionisation. Orbitals of like energies are listed together. Atoms beyond Ne have that basis uncontracted, and SBKJC core potentials, after Huo and Kim (Chem. Phys. Lett. 319, 576). Ionisation from those cores is left out.", "on_G₀W₀'s_levels": "The same sum, on ωB97X-D3(BJ)'s orbitals in that basis, with their binding energies from PySCF's G₀W₀ (density-fitted, by analytic continuation), and with no level moved. Each estimates a band of the photoelectron spectrum, without spin–orbit coupling, though beyond about 20 eV a real band often breaks up into satellites. Levels that DFT puts deeper than 40 eV only keep DFT's energies, and are marked so. A level's make-up is Löwdin's, in the free atoms' orbitals.", "dipole_and_polarisability": "ωB97M-V without its VV10 term, in PySCF, with all electrons in x2c-TZVPPall and diffuse functions. The polarisability is the electronic part alone, from the dipole in small static fields."}, "checks_against_measurements": ["On 13 measured peak cross sections of main-group molecules (etchants, CO2 and halides of Si, Ga, Ge and Sn), BEB on Hartree–Fock's levels is off by a mean of 1.54 Å² (20.6%), and it misses the limits that were set beforehand (20% in values, 50% in their differences, and 85% of those with the right sign). Its mean signed error is -9.8%, and its largest is 3.71 Å². Its differences between related molecules are 38% off, and 10 of the 11 that are clearly not zero have the right sign. On those 13, BEB on G₀W₀'s levels is off by 22.7%, and misses the limits too. On 7 more (alcohols, oxides of nitrogen and C2H2), which are too few to judge, the two are off by 12.5% and 20.6%, or 16.1% and 19.5% with a rough value for SiMe4.", "The rates, and the cross sections away from the peak, aren't checked.", "On 240 measured photoelectron bands up to 20 eV, of 50 small closed-shell molecules with no metal (matched in order), G₀W₀ is off by a mean of 0.24 eV (1.6%) and at most 1.0 eV, which passes the limit of 3% that was set beforehand. On 58 measured first bands of closed shells, many with heavy atoms, G₀W₀ is off by a mean of 0.15 eV (1.3%) and at most 0.5 eV, which passes the limit of 3% that was set beforehand. Radicals' aren't checked.", "On 16 measured polarisabilities (of hydrides, halides, three metallocenes and OsO4), ωB97M-V is off by a mean of 0.31 Å³ (3.6%), which passes the limit of 6% that was set beforehand, as do its trends. It had no case like this one, so this counts as unchecked."], "vertical_ionisation_energy_eV": {"ωB97M-V": 9.94, "PBE0-D3(BJ)": 9.86, "r²SCAN-D4": 9.8, "B2GP-PLYP-D3(BJ)": 9.9, "CCSD(T)": 10.05}, "Hartree–Fock_orbitals_[binding_eV,kinetic_eV,electrons]": [[9.9, 17.4, 2, "moved to the ionisation energy"], [15.0, 42.2, 2], [16.6, 79.1, 2], [17.0, 77.3, 2], [19.8, 46.5, 2], [41.6, 103.3, 2], [714.2, 1013.4, 2]], "BEB_cross_section_Å²": {"10 eV": 0.0111, "12 eV": 0.387, "15 eV": 0.895, "20 eV": 1.84, "30 eV": 3.29, "50 eV": 4.37, "70 eV": 4.6, "100 eV": 4.49, "200 eV": 3.61, "500 eV": 2.17, "1000 eV": 1.33}, "its_peak": {"eV": 74, "Å²": 4.61}, "BEB_rate_coefficient_for_Maxwellian_electrons_m³_per_s": {"kT = 2 eV": {"value": 1.7e-16, "with_the_methods'_highest_and_lowest_ionisation_energies": [1.6e-16, 1.8e-16]}, "kT = 3 eV": {"value": 1.2e-15, "with_the_methods'_highest_and_lowest_ionisation_energies": [1.2e-15, 1.3e-15]}, "kT = 5 eV": {"value": 7.1e-15, "with_the_methods'_highest_and_lowest_ionisation_energies": [6.9e-15, 7.4e-15]}, "kT = 10 eV": {"value": 3.4e-14, "with_the_methods'_highest_and_lowest_ionisation_energies": [3.3e-14, 3.5e-14]}}, "on_G₀W₀'s_levels": {"G₀W₀_levels_[binding_eV,kinetic_eV,electrons,make-up]": [[10.0, 21.5, 2, "44% Ge 4p, 24% H 1s"], [14.1, 60.9, 2, "64% F 2p"], [14.6, 78.7, 2, "94% F 2p"], [14.9, 68.1, 2, "78% F 2p"], [18.2, 36.1, 2, "46% Ge 4s, 36% F 2p"], [35.7, 103.6, 2, "89% F 2s"], [672.8, 1012.9, 2, "100% F 1s", "DFT's"]], "BEB_cross_section_Å²": {"10 eV": 0.00221, "12 eV": 0.338, "15 eV": 0.849, "20 eV": 1.96, "30 eV": 3.5, "50 eV": 4.7, "70 eV": 4.97, "100 eV": 4.86, "200 eV": 3.93, "500 eV": 2.36, "1000 eV": 1.44}, "its_peak": {"eV": 75, "Å²": 4.98}, "BEB_rate_coefficient_for_Maxwellian_electrons_m³_per_s": {"kT = 2 eV": 1.6e-16, "kT = 3 eV": 1.2e-15, "kT = 5 eV": 7.3e-15, "kT = 10 eV": 3.6e-14}, "agreement": "Its first level, at 9.99 eV, is within 1% of ωB97M-V's vertical ionisation energy. Its peak is 8% above that on Hartree–Fock's levels, and its rate at kT = 3 eV is 3% below theirs."}, "in_ωB97M-V": {"dipole_moment_D": 2.08, "mean_polarisability_Å³": 4.96}, "atoms_in_ωB97X-D3(BJ)_Å": "Ge 0.000 0.000 0.000; H -1.438 -0.679 0.187; F 0.603 -1.261 -1.069", "run_times": ["ωB97X-D3(BJ) relaxations of a neutral species, with its vibrations, and its single points in four functionals and with spin–orbit coupling, and its ions at that structure, its Hartree–Fock orbitals and its dipole in small fields, in PySCF (3 atoms): 70 s on 4 vCPUs (AMD EPYC).", "ωB97X-D3(BJ) single points of a neutral and its cation, with the neutral's Hartree–Fock orbitals and G0W0 levels, in PySCF (3 atoms): 17 s on 4 vCPUs (Intel Xeon)."]}